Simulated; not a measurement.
{"material": "amorphous Ta₈₇La₇Hf₆ oxide", "family": "optical oxide films and glasses", "design": {"base": "Ta", "second": "Hf", "second_percent": 6, "third": "La", "third_percent": 7, "fourth": null, "fourth_percent": 0}, "nominal_atomic_percent": {"Hf": 1.76, "La": 2.06, "O": 70.59, "Ta": 25.59}, "method": "One cell of this glass, which learned potentials quenched from the melt and DFT then relaxed. One cell's values scatter about the glass's. Springs kept the hot anions from pairing. So fast a quench leaves more disorder than a real glass has, and the composition may really crystallise or unmix. VASP then calculated the cells in r²SCAN+rVV10 at one k-point, without spin. A learned potential proposes how the ions follow a strain or a field, and directions in which it slides are pinned. That can leave one cell's modulus a fifth too high. The moduli are Voigt's averages, an upper bound. Neighbours are counted within 1.32 times the cation's usual distance to its three nearest anions, and their means are over the cations. The mean bond length averages each kind of bond's median. The formation energy is from the elements' crystals and molecules, with no correction. The electrons' responses are plain r²SCAN's. The spectrum is of independent electrons on a finer mesh, with the empty bands raised by HSE06's shift. Tauc's line is fitted where α is 30,000 to 200,000 per cm, and no gap is given where it ends well below the cells' lowest transitions. The index is at 633 nm, from ε∞ in a finite field, with that spectrum's dispersion.", "check_against_measurements": {"summary": "Against measurements on dense films and bulk glasses of oxides and oxynitrides, this method's mean error, and its root-mean-square error in a change, were: density 1% low and 5% (45 cases); Young's modulus 18% low and 21% (29 cases); index 1% high and 3% (34 cases); dielectric constant κ 3% low and 37% (76 cases); Tauc gap 13% low and 23% (31 cases, and 1 with no value). Over amorphous materials of all sorts, they were 1% high and 2% for 50 bond lengths, and 1% high and 13% for 53 coordination numbers. No formation energy or thermal conductivity was compared.", "properties": {"density": {"bar": "met", "least_change_taken_as_resolved": "12%"}, "Young's modulus": {"bar": "missed, with an error in a change of 21% (23% among films), against a bar of 11% and 64% for predicting no change", "least_change_taken_as_resolved": "26%"}, "refractive index": {"bar": "missed, with an error in a change of 4.1% among films, against a bar of 3.5% and 19% for predicting no change", "least_change_taken_as_resolved": "7%"}, "dielectric constant κ": {"bar": "missed, with an error in a change of 37% (45% among films), against a bar of 15% and 90% for predicting no change", "least_change_taken_as_resolved": "57%"}, "Tauc gap": {"bar": "missed, with an error in a change of 23%, against a bar of 9% and 39% for predicting no change", "least_change_taken_as_resolved": "26%"}, "mean bond length": {"bar": "missed, with an error in a change of 2.7% among films, against a bar of 2% and 22% for predicting no change", "least_change_taken_as_resolved": "4%"}, "mean coordination number": {"bar": "missed, with an error in a change of 13% (15% among films), against a bar of 10% and 69% for predicting no change", "least_change_taken_as_resolved": "17%"}}}, "atoms_in_the_cell": {"Hf": 2, "La": 2, "O": 72, "Ta": 26}, "density_g_per_cm3": 7.523, "youngs_modulus_gpa": 82.931, "mean_coordination": 5.833, "mean_bond_length_angstrom": 2.03, "formation_energy_ev_per_atom": -3.125, "static_dielectric_constant": 17.316, "refractive_index": 2.077, "tauc_gap_ev": 4.718, "bulk_modulus_gpa": 56.905, "shear_modulus_gpa": 32.985, "electronic_dielectric_constant": 4.148, "hse06_gap_between_levels_at_gamma_ev": 4.659, "failures": [], "structure_from_the_learned_potential": {"cubic_cell_side_angstrom": 11.338, "positions_angstrom": {"Hf": [[3.018, 1.1, 2.505], [2.334, 0.503, 8.071]], "La": [[3.039, 9.407, 5.326], [5.129, 3.12, 8.615]], "O": [[5.211, 10.352, 0.968], [9.661, 9.017, 5.748], [8.091, 6.423, 10.412], [1.831, 6.977, 7.924], [3.201, 6.047, 0.191], [7.017, 8.386, 2.023], [0.473, 4.583, 7.725], [1.102, 0.2, 9.751], [8.604, 3.377, 4.473], [0.878, 5.146, 0.276], [4.523, 0.908, 3.835], [11.078, 2.856, 5.483], [2.643, 7.186, 4.954], [7.609, 6.915, 7.651], [0.028, 5.74, 4.411], [5.249, 10.306, 5.971], [2.247, 2.658, 1.135], [0.914, 7.679, 10.284], [9.64, 10.917, 7.469], [6.881, 4.711, 0.648], [2.123, 2.576, 7.664], [7.341, 9.952, 7.759], [0.618, 9.309, 4.575], [8.349, 0.741, 9.499], [10.309, 7.225, 7.601], [10.257, 9.287, 9.37], [7.501, 3.39, 9.112], [5.628, 7.713, 11.092], [0.723, 0.764, 2.1], [10.065, 10.369, 2.197], [3.134, 0.545, 6.102], [1.941, 2.172, 3.869], [3.379, 4.662, 3.645], [7.529, 8.794, 9.969], [10.206, 2.517, 8.564], [10.21, 6.813, 0.817], [4.243, 5.115, 7.219], [11.014, 0.25, 4.552], [2.932, 4.441, 9.383], [1.115, 2.843, 10.32], [7.985, 2.185, 0.482], [9.523, 1.57, 2.931], [5.608, 5.857, 4.742], [3.443, 10.14, 7.993], [8.16, 10.486, 0.167], [4.525, 3.932, 0.242], [2.434, 10.593, 3.221], [0.524, 0.739, 7.036], [2.726, 0.212, 0.523], [5.352, 6.325, 2.102], [0.815, 9.494, 7.257], [5.334, 8.253, 8.277], [7.42, 7.844, 4.886], [10.986, 3.68, 2.919], [5.402, 0.896, 7.654], [9.094, 5.811, 5.448], [7.439, 0.421, 2.421], [4.74, 1.572, 1.353], [10.386, 1.163, 0.096], [4.762, 8.562, 3.879], [5.83, 1.836, 10.554], [8.761, 5.487, 2.509], [4.987, 2.951, 5.83], [0.82, 8.847, 1.57], [1.663, 6.546, 2.316], [3.55, 1.277, 9.578], [5.601, 5.638, 9.698], [6.974, 1.097, 5.208], [5.502, 10.561, 9.88], [9.592, 4.088, 10.998], [6.448, 2.959, 2.782], [2.315, 4.732, 5.81]], "Ta": [[6.182, 2.86, 0.879], [8.85, 2.539, 9.921], [7.676, 1.856, 3.706], [4.957, 0.894, 5.641], [4.326, 4.631, 5.332], [2.264, 5.201, 7.727], [5.376, 10.205, 7.944], [2.358, 4.118, 11.225], [9.729, 4.79, 3.921], [1.011, 1.234, 11.274], [0.581, 10.144, 2.905], [9.073, 0.365, 1.383], [0.264, 2.705, 7.298], [0.114, 2.032, 3.736], [6.576, 7.191, 9.204], [6.612, 9.29, 0.446], [10.856, 10.462, 6.145], [5.032, 5.89, 0.318], [1.87, 5.846, 4.028], [8.715, 7.425, 6.208], [4.519, 0.463, 11.026], [0.697, 7.069, 0.716], [0.235, 8.147, 8.52], [6.068, 7.429, 3.565], [8.633, 10.292, 9.068], [8.77, 5.496, 0.472]]}}, "structure_relaxed_by_dft": {"cubic_cell_side_angstrom": 11.274, "positions_angstrom": {"Hf": [[3.014, 1.062, 2.491], [2.323, 0.494, 8.001]], "La": [[3.024, 9.323, 5.304], [5.105, 3.139, 8.533]], "O": [[5.155, 10.318, 0.997], [9.605, 8.986, 5.731], [8.037, 6.376, 10.344], [1.832, 6.979, 7.826], [3.054, 6.101, 0.18], [7.008, 8.32, 1.96], [0.463, 4.602, 7.688], [1.089, 0.147, 9.676], [8.574, 3.33, 4.471], [0.799, 5.056, 0.299], [4.533, 0.863, 3.802], [11.014, 2.882, 5.424], [2.732, 7.057, 4.951], [7.509, 6.802, 7.589], [0.026, 5.718, 4.475], [5.238, 10.221, 5.939], [2.199, 2.601, 1.118], [0.96, 7.639, 10.202], [9.603, 10.895, 7.462], [6.811, 4.719, 0.659], [2.136, 2.581, 7.62], [7.328, 9.852, 7.686], [0.614, 9.226, 4.563], [8.259, 0.77, 9.422], [10.231, 7.189, 7.586], [10.213, 9.26, 9.355], [7.464, 3.421, 9.052], [5.551, 7.683, 11.013], [0.716, 0.739, 2.071], [10.001, 10.28, 2.166], [3.118, 0.529, 6.051], [1.949, 2.149, 3.836], [3.374, 4.571, 3.601], [7.479, 8.726, 9.9], [10.149, 2.53, 8.516], [10.208, 6.777, 0.801], [4.24, 5.122, 7.152], [10.948, 0.254, 4.504], [2.912, 4.455, 9.332], [1.111, 2.801, 10.213], [7.915, 2.17, 0.5], [9.482, 1.586, 2.87], [5.635, 5.816, 4.674], [3.425, 10.062, 7.955], [8.111, 10.443, 0.111], [4.412, 3.951, 0.315], [2.428, 10.506, 3.209], [0.528, 0.773, 6.964], [2.71, 0.177, 0.514], [5.244, 6.334, 2.092], [0.828, 9.484, 7.234], [5.288, 8.188, 8.227], [7.405, 7.839, 4.848], [10.956, 3.705, 2.88], [5.368, 0.878, 7.624], [9.009, 5.758, 5.459], [7.4, 0.375, 2.422], [4.705, 1.583, 1.35], [10.31, 1.165, 0.061], [4.767, 8.549, 3.857], [5.769, 1.891, 10.49], [8.685, 5.493, 2.54], [4.996, 2.921, 5.794], [0.862, 8.775, 1.557], [1.664, 6.482, 2.344], [3.512, 1.269, 9.517], [5.514, 5.575, 9.667], [6.972, 1.05, 5.215], [5.525, 10.493, 9.855], [9.533, 4.068, 10.995], [6.413, 2.95, 2.8], [2.31, 4.623, 5.771]], "Ta": [[6.137, 2.894, 0.894], [8.799, 2.547, 9.871], [7.635, 1.82, 3.698], [4.959, 0.876, 5.61], [4.341, 4.607, 5.27], [2.265, 5.195, 7.666], [5.363, 10.118, 7.9], [2.298, 4.069, 11.153], [9.68, 4.767, 3.937], [1.007, 1.194, 11.194], [0.569, 10.063, 2.886], [9.022, 0.361, 1.361], [0.269, 2.728, 7.248], [0.116, 2.035, 3.687], [6.528, 7.109, 9.165], [6.548, 9.263, 0.406], [10.79, 10.425, 6.112], [4.898, 5.894, 0.324], [1.865, 5.753, 4.038], [8.655, 7.387, 6.207], [4.503, 0.476, 10.961], [0.785, 6.994, 0.695], [0.248, 8.122, 8.477], [6.07, 7.413, 3.522], [8.582, 10.24, 9.04], [8.734, 5.508, 0.506]]}}, "run_times": ["melt and quench on the learned potential PET-MAD-S 1.6 (with VASP's single points, to correct its pressure), 6 runs (99 to 102 atoms): 7,665 to 12,582 s each on 4 vCPUs (AMD EPYC).", "r²SCAN+rVV10 relaxation in VASP, 6 runs (99 to 102 atoms): 1,009 to 4,474 s each on 16 vCPUs (AMD EPYC, Intel Xeon).", "r²SCAN response to a field in VASP, 4 runs (99 to 102 atoms): 2,483 to 4,893 s each on 16 vCPUs (AMD EPYC).", "r²SCAN+rVV10 force constants in VASP, 4 runs (99 to 102 atoms): 597 to 1,165 s each on 16 vCPUs (AMD EPYC).", "r²SCAN+rVV10 elastic constants in VASP, 6 runs (99 to 102 atoms): 964 to 1,824 s each on 16 vCPUs (AMD EPYC, Intel Xeon).", "HSE06 levels in VASP, 4 runs (99 to 102 atoms): 423 to 614 s each on 16 vCPUs (AMD EPYC).", "r²SCAN optical spectrum in VASP, 4 runs (99 to 102 atoms): 723 to 1,559 s each on 16 vCPUs (AMD EPYC)."]}